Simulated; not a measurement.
{"formula": "AgCu4F7", "space_group": "Imm2", "property": "lattice thermal conductivity", "of": {"temperature_K": 300}, "method": {"name": "the phonons' Boltzmann equation with three-phonon, four-phonon and isotope scattering but none by spins, and wave-like tunnelling between branches, on forces from r²SCAN", "program": "The DFT code, phono3py 4.13 and FourPhonon 1.3, with our own scripts for the force constants", "known_error": "In our tests near 300 K, some in PBEsol, crystals that were too anharmonic for this method or had imaginary modes came out at 0.3 to 4 times the measured value."}, "notes": ["The crystal is taken as perfectly ordered, and any mixing of its elements on one kind of site, as in a solid solution, would usually lower the conductivity, and greatly if their masses differ widely.", "An element's sites are numbered in the order in which the structure lists them.", "Wavevectors q are in the reciprocal axes of the conventional cell. After ≡ comes the shortest equivalent one.", "The remaining notes are on the crystal's structure and ground state.", "r²SCAN can choose the wrong magnetic order, or give one to a crystal that really has none."], "caution": "Some of these results are doubtful; see the notes after them.", "structure": {"cell": {"a": 3.83, "b": 16.281, "c": 4.805}, "sites": [["Ag", "2a", 0, 0, 0], ["Cu", "4d", 0, 0.2419, 0.4811], ["Cu", "4d", 0, 0.4244, 0.1596], ["F", "2b", 0, 0.5, 0.8542], ["F", "4d", 0, 0.1274, 0.4996], ["F", "4d", 0, 0.2575, -0.0161], ["F", "4d", 0, 0.3579, 0.4765]], "relaxed_in": "r²SCAN", "starting_structure": "a calculated one from the Alexandria database"}, "values": {"conductivity_W_per_m_K": null}, "ground_state": {"method": "r²SCAN", "program": "dft", "energy_above_hull_meV_per_atom": 120, "magnetic_order": "antiferromagnetic"}, "notes_on_the_results": {"notes": ["The conductivity isn't settled, since at 300 K the calculated widths of its phonons are on average 11.4% of their frequencies, and we trust this perturbation theory only up to 8%. The fitted force constants give no imaginary phonon.", "The solution itself came to 0.93 W/(m K), as a mean over directions. That and the figures below may be far off, and count as no values. In our tests, crystals that were too anharmonic mostly came out at 0.4 to 0.9 times their measured conductivities, but CuI at 4 times. The force constants were fitted to the forces in 56 randomly displaced supercells, with Born charges found by perturbation theory with PBEsol+U, on the crystal as relaxed in that, with a U of 7 eV on Cu.", "By direction, the solution came to 1.37 W/(m K) along a, 0.87 along b and 0.53 along c.", "The forces are those of the antiferromagnetic state that was calculated, at 0 K. Its spins then have less symmetry than the crystal, so the fit averages the force constants over their domains, and misses the harmonic forces by 2.4%. Heat that the spins carry is left out, and so is their scattering of phonons. That scattering would lower the lattice's part, above all where the spins are disordered. In our test at 300 K, MnF₂, MnO and MnTe, and NiO and Fe₂O₃ with a U, came out at 0.7 to 1.4 times their measured conductivities, but Cr₂O₃ at 3.4 times.", "The heat capacity is 2.93 MJ/(m³ K). In displacements as large as classical thermal motion's, the cubic forces are 25% of the harmonic ones. The strongest bonds set that figure, which says little of a loosely held atom. Over all the modes, most of which carry little heat, the phonons' widths are on average 11.4% of their frequencies. Four-phonon collisions make 21% of the scattering of those that carry the heat.", "Half of the heat is carried by phonons below 66 cm⁻¹, and nine tenths below 300, in a spectrum that reaches 574. Half is carried by free paths of over 1.1 nm, in modes that hold 4.0% of the heat capacity. Half is carried by phonons that are faster than 1.6 km/s, and half by those that live longer than 0.71 ps. These medians follow whichever modes still carry the heat, so more scattering can raise them. Those figures are of the mean over directions. In the worst one, half of the heat is carried by modes that hold 0.73% of the heat capacity, and the carriers' velocities have a median component that way of 1.1 km/s, and their lifetimes a median of 1.5 ps. In the best, those are 3.9%, 1.6 km/s and 0.40 ps.", "By frequency, in steps of 50 cm⁻¹ from zero, the shares of the heat are 41, 20, 10, 5, 5, 10, 3, 1, 1 and 3%, with 3% above 500. By branch, counted from the lowest at each wavevector, the first 6 carry 11, 16, 13, 6, 5 and 4%, and the other 30 together 44%.", "These are the 8 modes with the largest shares of the heat on this mesh of 702 wavevectors, each with its number of equivalent wavevectors, its frequency, speed and lifetime, and their joint share: branch 3 at q = (0, 1/3, 0), ×2, 28 cm⁻¹, 3.8 km/s, 5.7 ps, 2.4%; branch 2 at q = (0, 0, 1/9), ×2, 12 cm⁻¹, 1.5 km/s, 26 ps, 2.1%; branch 3 at q = (1/13, 0, 0), ×2, 33 cm⁻¹, 4.0 km/s, 4.2 ps, 2.0%; branch 1 at q = (0, 1/3, 0), ×2, 10 cm⁻¹, 1.4 km/s, 27 ps, 1.7%; branch 3 at q = (0, 0, 1/9), ×2, 25 cm⁻¹, 2.9 km/s, 5.0 ps, 1.6%; branch 2 at q = (0, 1/3, 1/9), ×4, 22 cm⁻¹, 1.9 km/s, 7.0 ps, 1.5%; branch 3 at q = (1/13, 0, 1/9), ×4, 39 cm⁻¹, 3.4 km/s, 2.1 ps, 1.4%; branch 2 at q = (1/13, 1/3, 1/9), ×8, 25 cm⁻¹, 1.7 km/s, 4.4 ps, 1.3%. The modes nearest Γ also stand for the longer waves that the mesh misses, so their shares, and those of the lowest frequencies, depend on the mesh. The four-phonon rates are sampled at random, so the lifetime and share of a mode that is scattered mostly that way can be far off.", "It would be 16% higher without four-phonon scattering, the same with one isotope of each element, and 1% lower by relaxation times, which treat every collision as resisting the flow. Tunnelling between modes gives 50% of it, or 0.47 W/(m K), which is left out of the shares of the heat above. Our own correction for the longest sound waves, which phono3py's mesh samples poorly, gives 5% of the conductivity. In grains of 100 nm, whose walls scatter every phonon, it is 0.90 W/(m K), or 97% as much. That includes 0.47 W/(m K) of tunnelling, which was calculated again with the walls' scattering added to the modes' widths. Of the heat in those grains, tunnelling aside, half is carried below 72 cm⁻¹ and nine tenths below 304, and the lowest three branches carry 38%. With tunnelling, the conductivity within such a grain is 1.35 W/(m K) along a, 0.85 along b and 0.51 along c. Tunnelling isn't calculated again for the mean values without four-phonon scattering and with one isotope of each element, but is held at 0.47 W/(m K).", "By the fitted force constants, the lowest optical mode at Γ is 45 cm⁻¹, with 60% of its kinetic energy on Ag, 23% on F (14% on F2) and 17% on Cu (11% on Cu2); and the lowest mode of the waves that double the cell, at the zone-boundary point q = (0, 0, 1) ≡ (0, 1, 0), is 19 cm⁻¹, with 49% of its kinetic energy on Cu (44% on Cu1), 36% on F (16% on F2 and 12% on F3) and 15% on Ag. Under 40 cm⁻¹ the fit can be off by tens of cm⁻¹, and can hide a weak instability. A mode can be low because its atoms are heavy, so these shares needn't show which atom is held most loosely.", "At 300 K its phonons are strongly damped. Heat then also shifts their frequencies, which is left out, and can change the value by a third or more.", "A separate calculation of its harmonic spectrum, by frozen waves, found no imaginary mode at its own wavevectors.", "The remaining notes are on the crystal's structure and ground state.", "Against the structure on which the magnetic orders were first compared, the lowest one's relaxation strains the crystal by up to 1.5% and shifts atoms by up to 0.07 Å.", "Without a U, the gap in r²SCAN of a compound with moments on an open d shell can be several times too narrow."]}, "run_times": {"this_property": ["Drawing of randomly displaced supercells: 3 s on 4 vCPUs (AMD EPYC).", "r²SCAN single point, 62 runs (spin-polarised): from 77 s (72 atoms, 18 k-points) to 19 min (120 atoms, 48 k-points) on 16 vCPUs, summing to 4.1 h.", "PBEsol+U single point, 4 runs (24 atoms, spin-polarised): from 14 s (20 k-points, light settings) to 40 s (36 k-points) on 4 vCPUs (AMD EPYC), summing to 99 s.", "PBEsol+U single point, 2 runs (24 atoms, spin-polarised): 33 s (135 k-points) and 45 s (160 k-points) on 16 vCPUs (AMD EPYC).", "PBEsol+U search for the lowest filling of the orbitals, 2 runs (24 atoms, 12 k-points, spin-polarised, light settings): 24 to 48 s each on 4 vCPUs (AMD EPYC).", "PBEsol+U relaxation (24 atoms, 60 k-points, spin-polarised, 8 steps): 44 s on 16 vCPUs (AMD EPYC).", "PBEsol+U single point with band energies, 2 runs (24 atoms, 135 k-points, spin-polarised): 40 s (bands at 28 k-points) and 75 s (bands at 167 k-points) on 16 vCPUs (AMD EPYC).", "PBEsol+U DFPT permittivity and Born charges with their ground state (24 atoms, 90 k-points, further k-points of its own for the field's response, spin-polarised): 5.7 min on 16 vCPUs (Intel Xeon).", "phono3py and FourPhonon, phonon Boltzmann transport with three-phonon scattering and randomly sampled four-phonon processes, after a fit of force constants to given forces (12 atoms, 702 three-phonon q-points): 4.0 min on 16 vCPUs (AMD EPYC).", "Together these used 69 vCPU-hours."]}}